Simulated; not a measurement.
{"formula": "Ba4CeMn3O12", "space_group": "R-3m", "property": "magnetic ordering temperature, exchange couplings and magnons", "method": {"name": "r²SCAN linear response, with a classical Monte Carlo", "program": "The DFT code and UppASD 6.0.2"}, "notes": ["These values belong to the calculated collinear order, which may well not be the real one, and another order would have others.", "The spins are turned slightly, with all the electrons free to relax, and the energy is mapped on E = −Σ J e·e over pairs of unit vectors, so a positive J favours parallel spins.", "The response leaves out the U with which the crystal was relaxed.", "The model leaves out anisotropy, which can hold a collinear order against a small gain.", "The Curie–Weiss temperature is much rougher than an ordering temperature, and can have the wrong sign where couplings compete.", "A coupling's neighbours are the number of such pairs that an atom of its first site has, on average.", "With the same couplings, quantum spins S would have mean-field and Curie–Weiss temperatures (S + 1)/S times as large as these classical ones.", "An element's sites are numbered as they come in the structure.", "The remaining notes are on the crystal's structure and ground state.", "In our tests on oxides, the gap in r²SCAN with a U missed measured ones by 0.5 eV on average, and was about as often too wide as too narrow.", "r²SCAN+U can choose the wrong magnetic order, or give one to a crystal that really has none."], "caution": "Some of these results are doubtful; see the notes after them.", "structure": {"cell": {"a": 5.815, "c": 28.768}, "sites": [["Ba", "6c", 0, 0, 0.1311], ["Ba", "6c", 0, 0, 0.2816], ["Ce", "3a", 0, 0, 0], ["Mn", "3b", 0, 0, 0.5], ["Mn", "6c", 0, 0, 0.4133], ["O", "18h", 0.1463, 0.8537, 0.4581], ["O", "18h", 0.1558, 0.8442, 0.6218]], "relaxed_in": "r²SCAN+U (U = 1 eV on Ce and 1.7 eV on Mn)", "starting_structure": "a measured one from the Crystallography Open Database"}, "values": {"neel_temperature_K": null, "mean_field_temperature_K": null, "curie_weiss_temperature_K": -188, "model_keeps_the_order": false, "magnon_bandwidth_meV": null, "mean_spins_with_what_they_induce_μB": {"Mn1": 2.91, "Mn2": 2.95}, "chief_couplings": [{"pair": "Mn1–Mn2", "distance_Å": 2.5, "neighbours": 2, "spins": "opposed", "J_meV": -30.0}, {"pair": "Mn2–Mn2", "distance_Å": 5.69, "neighbours": 3, "spins": "33% opposed", "J_meV": -1.8}, {"pair": "Mn2–Mn2", "distance_Å": 5.82, "neighbours": 6, "spins": "67% opposed", "J_meV": -1.1}]}, "measured": ["The measured magnetic order of its Mn atoms is antiferromagnetic, at 4.2 K, by neutron diffraction, on a powder (Regier et al., Inorganic Chemistry, 2024).", "The measured Néel temperature of its Mn atoms is about 7.75 K, by magnetic susceptibility, on a polycrystal (quoted by Regier et al., Inorganic Chemistry, 2024).", "A real order can be non-collinear, or repeat over a longer distance than any of the few arrangements that are calculated."], "ground_state": {"method": "r²SCAN+U", "program": "dft", "energy_above_hull_meV_per_atom": 0, "magnetic_order": "antiferromagnetic"}, "notes_on_the_results": {"notes": ["In this calculation it is an insulator.", "All of one atom's couplings add up to: Mn1 +60.2, Mn2 +31.7 meV. In such a sum each counts as positive where it favours this order. The model fades them out between 7 and 14 Å, and each sum is of the faded ones, though the chief couplings are given whole. In the model, parallel spins lie 45 meV per spin above this order, with the structure held.", "Cooled in UppASD, the model ends in a spiral or canted state, 0.98 meV per spin below this order. That gain is 4.6% of the cooled state's energy. In that state the Mn2–Mn2 pairs at 5.69 Å that are parallel in this order have a mean cosine of −0.43, and the Mn2–Mn2 pairs at 5.82 Å that are parallel in this order have a mean cosine of −0.14.", "In a classical Monte Carlo (UppASD) the cooled state orders at 10.0 K, against 174 K in mean field. Since that state isn't the collinear order that was calculated, neither of its temperatures is given as a value. Many other orders have almost the same energy, and the order in which the simulated sample began may only be frozen in, so the Monte Carlo's figure is an upper bound.", "The response is on a k-mesh of 36 points, with a smearing of 0.05 eV.", "For Cr, Mn, Fe and Ni, r²SCAN's couplings are usually too strong (judging by Alaei et al., arXiv:2504.15764). Classical spins order too low, which partly hides that in the temperature."]}, "run_times": {"this_property": ["r²SCAN single point (40 atoms, 36 k-points, spin-polarised, light settings): 20 s on 16 vCPUs (AMD EPYC).", "r²SCAN single point with exchange couplings (40 atoms, 36 k-points, spin-polarised): 6.9 min on 16 vCPUs (Intel Xeon).", "UppASD, classical Heisenberg Monte Carlo temperature scan with the model's ground state (6 spins and 348 couplings per cell, supercells of some thousands of spins): 20 min on 2 vCPUs (AMD EPYC).", "Together these used 2.6 vCPU-hours."]}}